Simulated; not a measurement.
{"formula": "LiEuLuS3", "space_group": "C2/m", "property": "band gap", "method": {"name": "HSE06, without phonons or spin–orbit coupling", "program": "our DFT code", "known_error": "In our tests on three rock-salt chalcogenides of divalent europium, HSE06's gap was 1 to 1.5 eV narrower than the measured one, and we have no test on its other compounds."}, "notes": ["Whether the gap is direct is judged in the zone of the magnetic cell, which is twice as large as the crystal's primitive cell and folds its bands.", "With divalent europium this gap depends on the code: VASP's is usually about 0.3 eV narrower than our DFT code's.", "HSE06 with spin–orbit coupling isn't set up here for magnets.", "The remaining notes are on the crystal's structure and ground state.", "r²SCAN can make the volume of a compound of divalent Eu 5% too small.", "r²SCAN can choose the wrong magnetic order in a metal."], "caution": "The crystal's structure or ground state is in some doubt; see the notes after the results.", "values": {"band_gap_eV": 0.93, "gap_type": "indirect", "least_direct_gap_eV": 0.97, "band_gap_with_spin_orbit_eV": null}, "structure": {"cell": {"a": 16.602, "b": 3.868, "c": 8.144, "beta": 104.18}, "sites": [["Li", "4i", 0.0025, 0, 0.6991], ["Eu", "4i", 0.3648, 0, 0.934], ["Lu", "4i", 0.3342, 0, 0.4127], ["S", "2a", 0, 0, 0], ["S", "2d", 0, 0.5, 0.5], ["S", "4i", 0.1681, 0, 0.3582], ["S", "4i", 0.1749, 0, 0.8149]], "relaxed_in": "r²SCAN", "starting_structure": "a calculated one from the Open Quantum Materials Database"}, "ground_state": {"method": "r²SCAN", "program": "our DFT code", "energy_above_hull_meV_per_atom": 11, "band_gap_eV": 0.0, "magnetic_order": "antiferromagnetic", "kind_of_order_is_decided_in_this_method": false}, "notes_on_the_results": {"notes": ["The structure was relaxed as a metal's, since r²SCAN leaves it no gap.", "The remaining notes are on the crystal's structure and ground state.", "The magnetic order is undecided, since the lowest states are too close to rank with confidence.", "r²SCAN puts europium's filled 4f states too high, which often closes a gap. In that functional the crystal's electrons nearly fill whole bands, so the real one may well be a semiconductor."]}, "run_times": {"this_property": ["Our DFT code, HSE06 single point with band energies, 2 runs (24 atoms, 40 k-points, bands at 5 k-points, spin-polarised): 55 to 63 s each on 32 vCPUs (AMD EPYC).", "Our DFT code, PBEsol+U single point (24 atoms, 12 k-points, spin-polarised): 21 s on 4 vCPUs (Intel Xeon).", "Our DFT code, HSE06 single point (24 atoms, 40 k-points, spin-polarised): 1.8 min on 32 vCPUs (Intel Xeon).", "Together these used 2.0 vCPU-hours."]}}